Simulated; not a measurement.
{"formula": "Ba2CoAgN", "space_group": "P4/mmm", "property": "magnetic ground state among collinear orders", "method": {"name": "r²SCAN", "program": "dft", "known_error": "On metals of V to Ni other than oxides and halides in our tests, it told rightly whether a magnet has a net moment or is an antiferromagnet in 82 of 96, made strong magnets' net moments 14% too large on average, and gave moments to 13 of 22 that have no magnetic order. Its competing phases and elements may have used any of our builds. Put on one zero, their energies agreed within 0.13 meV per atom in nine of ten, but about one magnetic run in fifty ended in another state."}, "notes": ["The moments are spins alone, and a site's is that within a sphere whose radius is about 0.4 of its atom's shortest bond.", "Plain r²SCAN's moments in the antiferromagnetic metals that we tested were about right where the measured ones are large, but 1 to 2 μB too high where those are about 2 μB or less. Plain r²SCAN also gives moments, small or large, to many metals that have no magnetic order."], "caution": "Some of these results are doubtful; see the notes after them.", "structure": {"cell": {"a": 5.815, "c": 3.578}, "sites": [["Ba", "2e", 0, 0.5, 0.5], ["Co", "1a", 0, 0, 0], ["Ag", "1c", 0.5, 0.5, 0], ["N", "1b", 0, 0, 0.5]], "relaxed_in": "r²SCAN", "starting_structure": "a calculated one from the Alexandria database"}, "values": {"magnetic_order": "antiferromagnetic", "kind_of_order_is_decided_in_this_method": true, "net_moment_μB_per_formula_unit": 0.0, "site_moments_μB": {"Co": [1.4, -1.4]}, "list_of_orders": [{"order": "spins opposed in all of the Co–Co pairs at 3.53 Å and half at 5.80 Å", "energy_meV_per_magnetic_atom": -199}, {"order": "the ground state's order (spins opposed in all of the Co–Co pairs at 3.53 Å and none at 5.80 Å)", "energy_meV_per_magnetic_atom": -198}, {"order": "spins opposed in all of the Co–Co pairs at 3.53 Å and 1/4 at 5.80 Å", "energy_meV_per_magnetic_atom": -186}, {"order": "spins opposed in all of the Co–Co pairs at 3.53 Å and all at 5.80 Å", "energy_meV_per_magnetic_atom": -185}, {"order": "no moments", "energy_meV_per_magnetic_atom": 0}]}, "ground_state": {"method": "r²SCAN", "program": "dft", "energy_above_hull_meV_per_atom": 43}, "notes_on_the_results": {"notes": ["By their coarse meshes of k-points, the list's energies can be several meV off.", "Spins are opposed in all of the Co–Co pairs at 3.58 Å. The spins form alternating (001) layers, 3.6 Å apart. The pairs that N bridges at over 140° are Co–N–Co at 3.58 Å (180°), all opposed.", "This is the lowest state found from nine collinear starts. The list's distances and energies, per Co, are from rougher runs with fewer k-points, on the structure relaxed from parallel spins. With the two compared states relaxed and with the full k-points, this state lies 211 meV per Co below the state without moments. The order that is lowest in the list ends 5.6 meV per Co above this one. The list leaves out further states, from −2.9 up."]}}